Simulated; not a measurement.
{"formula": "La5Zn4In", "space_group": "P4/mmm", "property": "a calculation that gave no result", "of": {"calculation": "magnetocrystalline anisotropy", "settings": {"functional": "r2SCAN", "self-consistent": false}}, "method": {"name": "magnetocrystalline anisotropy, for the crystal as relaxed in r²SCAN", "program": "dft"}, "caution": "The crystal's structure or ground state is in some doubt; see the notes after the results.", "structure": {"cell": {"a": 3.766, "c": 19.271}, "sites": [["La", "1a", 0, 0, 0], ["La", "2g", 0, 0, 0.1945], ["La", "2g", 0, 0, 0.3872], ["Zn", "2h", 0.5, 0.5, 0.0976], ["Zn", "2h", 0.5, 0.5, 0.2901], ["In", "1d", 0.5, 0.5, 0.5]], "relaxed_in": "r²SCAN", "starting_structure": "a calculated one from the Alexandria database"}, "ground_state": {"method": "r²SCAN", "program": "dft", "energy_above_hull_meV_per_atom": 12, "magnetic_order": "ferromagnetic", "kind_of_order_is_decided_in_this_method": false}, "notes_on_the_results": {"notes": ["The anisotropy is not settled, since the spins' response to spin–orbit coupling could not be solved.", "The remaining notes are on the crystal's structure and ground state.", "The magnetic order is undecided, since the lowest states are too close to rank with confidence. DFT often gives a metal weak moments that the real one lacks, so this one's may not be real."]}, "run_times": {"this_calculation": ["r²SCAN single point with force-theorem magnetic anisotropy, stopped by an error (10 atoms, 162 k-points, spin-polarised): 48 s on 16 vCPUs (AMD EPYC)."]}}